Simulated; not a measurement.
{"formula": "Pd4Cu5", "space_group": "Immm", "property": "relaxed structure and formation energy", "method": {"name": "r²SCAN", "program": "dft", "known_error": "On alloys and other crystals with few anions or none in our tests, it missed measured formation enthalpies by 0.05 eV per atom and volumes by 1.5% on average. Its competing phases and elements may have used any of our builds. Put on one zero, their energies agreed within 0.13 meV per atom in nine of ten, but about one magnetic run in fifty ended in another state."}, "notes": ["A learned potential took the relaxation's first steps, and DFT finished it. No distortion of lower symmetry was looked for, except any that an order of spins or orbitals brings, so the crystal may be unstable against one.", "The hull is built from a list of measured and predicted phases of these elements, in the same method. Most of those were relaxed by a learned potential and then loosely by DFT, which in a few left the potential's cell as it was.", "In our tests the cohesive energies of 22 transition metals missed by 0.4 eV per atom on average, and a compound carries its elements' errors in proportion.", "The states at the Fermi level are averaged over about 0.1 eV.", "A label such as Cu1 counts that element's sites, in the structure's order.", "The formation energy is relative to fcc Pd (ferromagnetic in r²SCAN, unlike the real metal; the moments lower that metal by about 10 meV per Pd atom) and fcc Cu.", "Our list of phases has no other structure of this formula, so none was compared."], "structure": {"cell": {"a": 2.733, "b": 8.099, "c": 10.65}, "sites": [["Pd", "8l", 0, 0.3288, 0.3421], ["Cu", "2a", 0, 0, 0], ["Cu", "4g", 0, 0.3494, 0], ["Cu", "4i", 0, 0, 0.3322]], "relaxed_in": "r²SCAN", "before_relaxation": {"source": "a calculated one from the Alexandria database", "space_group": "Immm", "cell": {"a": 2.744, "b": 8.198, "c": 10.894}, "sites": [["Pd", "8l", 0, 0.3289, 0.3415], ["Cu", "2a", 0, 0, 0], ["Cu", "4g", 0, 0.3485, 0], ["Cu", "4i", 0, 0, 0.3318]]}}, "values": {"formation_energy_eV_per_atom": -0.091, "energy_above_hull_meV_per_atom": 30, "cohesive_energy_eV_per_atom": 4.08, "band_gap_eV": 0.0, "states_at_fermi_level_per_eV_per_atom": 0.37, "unenhanced_sommerfeld_coefficient_mJ_per_K2_per_mol_of_atoms": 0.88, "density_g_per_cm3": 10.47, "volume_Å3_per_atom": 13.1, "magnetic_order": "none", "dimensions_of_bonding": 3, "is_polar": false, "nearest_neighbours_Å": {"Cu–Cu": 2.44, "Pd–Cu": 2.57}, "neighbours": {"Pd": "7 Cu at 2.57 to 2.69 Å and 5 Pd (2 at 2.71, 2 at 2.73 and 1 at 2.77 Å) [cuboctahedron]", "Cu1": "8 Pd at 2.57 Å and 4 Cu (2 at 2.73 and 2 at 2.83 Å) [cuboctahedron]", "Cu2": "8 Cu at 2.44 to 2.83 Å and 4 Pd at 2.60 Å [cuboctahedron]", "Cu3": "6 Cu (4 at 2.56 and 2 at 2.73 Å) and 6 Pd (2 at 2.67 and 4 at 2.69 Å) [cuboctahedron]"}, "lowest_mixture_of_other_formulas": [{"formula": "Pd3Cu4", "space_group": "R-3", "share_of_atoms": 0.778, "formation_energy_eV_per_atom": -0.121, "structure_is_from": "Alexandria"}, {"formula": "PdCu", "space_group": "Pm-3m", "share_of_atoms": 0.222, "formation_energy_eV_per_atom": -0.124, "structure_is_from": "the Materials Project"}], "energy_above_that_mixture_meV_per_atom": 30}, "notes_on_the_results": {"notes": ["The relaxed crystal is itself among the listed phases, one from Alexandria.", "No lower state came from starting with parallel spins."]}, "run_times": {"relaxation_and_ground_state": ["The learned potential PET-MAD, first guess at the structure, which DFT may not use (9 atoms): 10 s on 4 vCPUs (Intel Xeon).", "r²SCAN single point, 4 runs (9 atoms): from 7 s (324 k-points, light settings) to 63 s (864 k-points) on 4 vCPUs, summing to 1.8 min.", "r²SCAN single point (9 atoms, 324 k-points, spin-polarised, light settings): 5 s on 16 vCPUs (AMD EPYC).", "r²SCAN relaxation, 2 runs (9 atoms): 26 s (864 k-points, 5 steps) and 62 s (375 k-points, 6 steps) on 4 vCPUs (AMD EPYC).", "r²SCAN single point with band energies (9 atoms, 375 k-points, bands at 282 k-points): 49 s on 4 vCPUs (Intel Xeon).", "Together these used 18 vCPU-minutes."]}}